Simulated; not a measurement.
{"layers_of": "NO", "formula": "NO", "series": "Only the coverage changes.", "face": "β-Mo₂N(001)", "about": "Part of a network of reactions for the thermal atomic layer deposition of Mo2N on itself. The slab was cut from the crystal at rev-vdW-DF2's lattice (a = 4.244, c = 7.987 Å), and is 10.3 Å thick, with its lowest 67% of atoms held and Mo and N outermost. In rev-vdW-DF2 it had the lowest surface energy of 12 endings with the film's own formula, of 8 low-index faces that aren't polar, each in its smallest cell. In rev-vdW-DF2's tests of this slab with Cl, CO and an adatom, a finer k-mesh than the energies' moved an energy of adsorption by up to 0.03 eV (1.3%), a wider cell (where the site was the same) by 0.01 eV (0.4%), and more held layers by 0.01 eV (0.6%), where the percentages are of those energies' mean size. In rev-vdW-DF2 3.5% of the bulk crystal's phonon modes are imaginary, down to 125i cm⁻¹, so it may distort, though this slab didn't. By that functional's static energies this ending would take up more N wherever the film is stable, so a lone fragment here binds to a face that would probably be partly covered. Vibrations are taken on a rigid slab, so by the reduced mass the stretch of a bond to one of its N, other than H's, can be a quarter or more too low. The film is taken to be this form of the crystal, though it may grow in another, or be amorphous.", "method": "Plane-wave PAW DFT in our DFT code. rev-vdW-DF2 made the structures and vibrations, from starts that learned potentials proposed, and r²SCAN+rVV10, optB88-vdW and RPBE are single points on those structures. optB88-vdW is close kin to rev-vdW-DF2, so their agreement shows little. RPBE has no dispersion, so it binds large fragments too weakly, to the slab and to each other. A star marks what is adsorbed. Energies are electronic, with no zero-point energy unless they say so. PET-MAD ran with D3 dispersion. The slab is Mo72N36, with its lowest 72 atoms held, in a cell of 1.08 nm² by 27.5 Å, with a dipole correction. Its k-mesh is 2×2 shifted for structures and 3×3 shifted for energies, which are extrapolated from a Gaussian smearing of 0.2 eV. Each energy had a search for lower electronic states. rev-vdW-DF2's also tested for a magnet, and the other methods have spin only where it found one. Each layer is the lowest that was found with every copy whole and touching the slab, and with no atom of the slab over about 1.8 Å from its site. It has to repeat with the cell, so an order that doesn't fit is missed. Copies may not come within bonding distance, of about 1.25 single bonds, except by metal, Si or B atoms, or as bare P. Nothing here tests a layer against breaking up, or against a compound of the film.", "known_errors": ["Against 9 binding energies of H, O and small molecules on Ru, Rh and Ir, derived from measurements, the mean absolute error was 0.33 eV (29% of the mean size) in rev-vdW-DF2, 0.49 (43%) in r²SCAN+rVV10, 0.33 (29%) in optB88-vdW and 0.29 (25%) in RPBE. In rev-vdW-DF2, all of them were too strong. RPBE's error is mostly that of NH₃ and two alkanes, which it binds too weakly or not at all. In rev-vdW-DF2, 7 differences between them of over 0.2 eV (0.61 on average) were 25% off, and 100% had the right sign. So rev-vdW-DF2 missed our pass mark (0.2 eV and 25%, with differences under 50% off and 85% right in sign). Trends between faces are barely tested. No measured case had a halogen, a precursor or a large ligand, or was on Mo or a compound.", "Against the 7 densest layers seen in vacuum on Ru and Rh, the mean absolute error was 0.10 of a layer (17% of the mean size) in rev-vdW-DF2, 0.14 (23%) in r²SCAN+rVV10, 0.10 (17%) in optB88-vdW and 0.08 (14%) in RPBE. Ours end where one more molecule binds by under 30 kT, partly at assumed temperatures, and Cl's and Br's were 56% and 31% too dense in rev-vdW-DF2, though slow sticking may limit the measured ones. Against 2 measured falls of binding with coverage on Ru, the mean absolute error was 0.18 eV (41% of the mean size) in rev-vdW-DF2, 0.15 (34%) in r²SCAN+rVV10, 0.18 (40%) in optB88-vdW and 0.07 (16%) in RPBE. So rev-vdW-DF2 met our pass mark (20% in the layers, and 0.2 eV and 50% in the falls). No measured case was of a large ligand, or on Mo or a compound.", "For 42 random fragments and faces, a search twice as long from another seed differed by 0.010 eV a copy on average over 216 counts (4% of their mean change with coverage), and 0.24 at worst, where no atom of the slab had moved by over 0.8 Å. Where one had, it was 0.037 eV a copy on average over 69 counts (11% of their mean change with coverage), and 0.23 at worst.", "In 54 random cases with no spin in the narrower cells, VASP's r²SCAN+rVV10 gave the changes in a copy's mean energy with coverage within 0.011 eV of this program's on average (2.4% of their mean size), and 0.05 eV at worst."], "search": "At each count the learned potential PET-MAD began 48 to 96 relaxations, of ordered and random arrangements and of changes to the lowest. Another learned potential also ranked the lowest, with short anneals. DFT relaxed up to 4 of each count, and a lower one may exist.", "reaction": "NO(g) → NO*", "how_to_read": "A further copy's energy is the mean for those added since the row before. Structures have z from the clean slab's highest atom. Only the last listed copy vibrates, with everything else still, and it needn't be a typical one.", "clean_face_in_rev-vdW-DF2": {"sides_Å": [[12.0, 0.0], [-3.0, 9.0]], "repeats_of_its_smallest_cell": 6, "work_function_eV": 4.15, "highest_atoms_Å": "Mo 4.51 4.50 -2.17; Mo 7.51 1.50 -2.17; Mo -1.49 4.50 -2.17; Mo 1.51 1.50 -2.17; Mo 1.51 7.50 -2.16; Mo 7.51 7.50 -2.17; N 6.01 6.00 -2.27; N 9.01 3.00 -2.27; N 0.01 6.00 -2.27; N 3.01 3.00 -2.27; N 6.01 0.00 -2.26; N 0.01 0.00 -2.27; Mo 7.51 4.50 -2.06; Mo 10.51 1.50 -2.06; Mo 1.51 4.50 -2.06; Mo 4.51 1.50 -2.06; Mo 4.51 7.50 -2.06; Mo -1.49 7.50 -2.06; Mo 6.01 3.00 -0.35; Mo 9.01 0.00 -0.34; Mo 0.01 3.00 -0.35; Mo 3.01 0.00 -0.35; Mo 3.01 6.00 -0.34; Mo 9.01 6.00 -0.34; N 4.51 4.50 0.00; N 7.51 1.50 0.00; N -1.49 4.50 0.00; N 1.51 1.50 0.00; N 1.51 7.50 0.00; N 7.51 7.50 0.00; Mo 6.01 6.00 -0.27; Mo 9.01 3.00 -0.27; Mo 0.01 6.00 -0.27; Mo 3.01 3.00 -0.27; Mo 6.01 0.00 -0.27; Mo 0.01 0.00 -0.27"}, "layers": [{"copies": 1, "per_nm²": 0.9, "each_further_copy_eV": {"rev-vdW-DF2": -3.77, "r²SCAN+rVV10": -3.85, "optB88-vdW": -3.75, "RPBE": -2.82, "range": "1.03 eV, 29% of their mean size (0.10 eV without RPBE)", "signs": "agree"}, "in_rev-vdW-DF2": {"copies_by_their_bonds": {"N to 2 Mo; O to 2 Mo": 1}, "bonds_to_the_slab_Å": {"N–Mo": "2.03 to 2.06", "O–Mo": "2.14 to 2.21"}, "mean_bader_charge_e": -1.28, "work_function_eV": 4.42, "largest_move_of_a_slab_atom_Å": 0.15, "the_last_copy's_wavenumbers_cm-1": "301 319 391 490 535 791", "structure_Å": "N 11.20 1.53 1.05; O 9.80 1.53 1.20"}}, {"copies": 2, "per_nm²": 1.9, "each_further_copy_eV": {"rev-vdW-DF2": -3.72, "r²SCAN+rVV10": -3.83, "optB88-vdW": -3.7, "RPBE": -2.75, "range": "1.08 eV, 31% of their mean size (0.13 eV without RPBE)", "signs": "agree"}, "mean_of_all_copies_eV": {"rev-vdW-DF2": -3.75, "r²SCAN+rVV10": -3.84, "optB88-vdW": -3.73, "RPBE": -2.79}, "in_rev-vdW-DF2": {"copies_by_their_bonds": {"N to 2 Mo; O to 2 Mo": 2}, "bonds_to_the_slab_Å": {"N–Mo": "2.04 to 2.05", "O–Mo": "2.15 to 2.23"}, "to_the_nearest_other_copy_Å": "4.60", "mean_bader_charge_e": -1.26, "work_function_eV": 4.71, "largest_move_of_a_slab_atom_Å": 0.17, "the_last_copy's_wavenumbers_cm-1": "294 321 393 498 537 800", "structure_Å": "N 5.19 1.53 1.05; O 3.79 1.55 1.20; N 11.20 1.53 1.05; O 9.80 1.55 1.20"}}, {"copies": 3, "per_nm²": 2.8, "each_further_copy_eV": {"rev-vdW-DF2": -3.47, "r²SCAN+rVV10": -3.63, "optB88-vdW": -3.46, "RPBE": -2.54, "range": "1.09 eV, 33% of their mean size (0.17 eV without RPBE)", "signs": "agree"}, "mean_of_all_copies_eV": {"rev-vdW-DF2": -3.65, "r²SCAN+rVV10": -3.77, "optB88-vdW": -3.64, "RPBE": -2.7}, "in_rev-vdW-DF2": {"copies_by_their_bonds": {"N to 2 Mo; O to 2 Mo": 3}, "bonds_to_the_slab_Å": {"N–Mo": "2.02 to 2.06", "O–Mo": "2.12 to 2.23"}, "to_the_nearest_other_copy_Å": "3.29 to 3.42", "mean_bader_charge_e": -1.24, "work_function_eV": 4.99, "largest_move_of_a_slab_atom_Å": 0.22, "the_last_copy's_wavenumbers_cm-1": "301 326 400 501 542 795", "structure_Å": "N 9.81 1.49 1.05; O 11.21 1.45 1.22; N -0.83 7.57 1.06; O -2.21 7.57 1.23; N 5.21 1.54 1.06; O 3.81 1.57 1.20"}}, {"copies": 6, "per_nm²": 5.6, "each_further_copy_eV": {"rev-vdW-DF2": -2.87, "r²SCAN+rVV10": -2.99, "optB88-vdW": -2.87, "RPBE": -1.81, "range": "1.18 eV, 45% of their mean size (0.12 eV without RPBE)", "signs": "agree"}, "mean_of_all_copies_eV": {"rev-vdW-DF2": -3.26, "r²SCAN+rVV10": -3.38, "optB88-vdW": -3.25, "RPBE": -2.26}, "in_rev-vdW-DF2": {"copies_by_their_bonds": {"N to 2 Mo; O to 2 Mo": 4, "N to 4 Mo; O to 2 Mo": 1, "N to 5 Mo; O to 2 Mo": 1}, "bonds_to_the_slab_Å": {"N–Mo": "1.95 to 2.63", "O–Mo": "2.11 to 2.21"}, "to_the_nearest_other_copy_Å": "3.05 to 3.49", "mean_bader_charge_e": -1.33, "work_function_eV": 5.45, "largest_move_of_a_slab_atom_Å": 0.4, "the_last_copy_is_bonded": "N to 2 Mo; O to 2 Mo", "the_last_copy's_wavenumbers_cm-1": "306 318 405 482 574 883", "structure_Å": "N 10.50 1.11 -0.16; O 10.52 2.14 0.85; N 4.50 8.06 1.06; O 4.44 6.67 1.23; N 4.10 1.48 -0.09; O 5.11 1.53 0.95; N 1.47 3.99 1.11; O 1.53 5.38 1.29; N -2.15 7.40 1.11; O -0.75 7.40 1.27; N 8.06 4.60 1.15; O 6.69 4.55 1.32"}}, {"copies": 11, "per_nm²": 10.2, "each_further_copy_eV": {"rev-vdW-DF2": -1.91, "r²SCAN+rVV10": -1.88, "optB88-vdW": -1.95, "RPBE": -1.59, "range": "0.36 eV, 20% of their mean size (0.07 eV without RPBE)", "signs": "agree"}, "mean_of_all_copies_eV": {"rev-vdW-DF2": -2.65, "r²SCAN+rVV10": -2.7, "optB88-vdW": -2.66, "RPBE": -1.96}, "in_rev-vdW-DF2": {"copies_by_their_bonds": {"N to 1 Mo": 9, "N to 4 Mo; O to 2 Mo": 1, "N to 5 Mo; O to 2 Mo": 1}, "bonds_to_the_slab_Å": {"N–Mo": "1.79 to 2.61", "O–Mo": "2.11 to 2.19"}, "to_the_nearest_other_copy_Å": "2.76 to 2.95", "mean_bader_charge_e": -0.62, "work_function_eV": 6.29, "largest_move_of_a_slab_atom_Å": 0.77, "the_last_copy_is_bonded": "N to 1 Mo", "the_last_copy's_wavenumbers_cm-1": "93 110 497 505 538 1682", "structure_Å": "N 9.26 6.42 1.64; O 9.29 6.58 2.81; N 0.19 5.69 1.81; O 0.18 5.68 2.99; N 4.41 1.16 -0.15; O 4.34 2.25 0.78; N 2.25 3.56 2.02; O 2.03 3.57 3.17; N 10.05 1.66 -0.02; O 11.14 1.56 0.99; N 3.24 6.31 1.60; O 3.33 6.32 2.77; N 5.71 8.66 1.69; O 5.66 8.53 2.85; N 6.23 5.67 1.78; O 6.25 5.55 2.95; N 8.39 3.39 1.88; O 8.23 3.43 3.05; N -0.43 8.65 1.72; O -0.62 8.61 2.88; N 2.88 9.02 1.95; O 2.75 9.11 3.12"}}, {"copies": 12, "per_nm²": 11.1, "each_further_copy_eV": {"rev-vdW-DF2": -2.08, "r²SCAN+rVV10": -1.49, "optB88-vdW": -2.04, "RPBE": -1.99, "range": "0.59 eV, 31% of their mean size (0.59 eV without RPBE)", "signs": "agree"}, "mean_of_all_copies_eV": {"rev-vdW-DF2": -2.6, "r²SCAN+rVV10": -2.6, "optB88-vdW": -2.61, "RPBE": -1.96}, "in_rev-vdW-DF2": {"copies_by_their_bonds": {"N to 1 Mo": 12}, "bonds_to_the_slab_Å": {"N–Mo": "1.82 to 1.85"}, "to_the_nearest_other_copy_Å": "3.00", "mean_bader_charge_e": -0.4, "work_function_eV": 6.47, "largest_move_of_a_slab_atom_Å": 0.42, "the_last_copy's_wavenumbers_cm-1": "95 113 420 426 451 1698", "structure_Å": "N 6.01 6.00 1.77; O 6.01 6.00 2.95; N 0.01 6.00 1.77; O 0.01 6.00 2.95; N 6.01 9.00 1.61; O 6.01 9.00 2.78; N 0.01 3.00 1.61; O 0.01 3.00 2.79; N 6.01 3.00 1.61; O 6.01 3.00 2.78; N 0.01 9.00 1.61; O 0.01 9.00 2.79; N 3.01 6.00 1.61; O 3.01 6.00 2.79; N 3.01 9.00 1.77; O 3.01 9.00 2.95; N 3.01 3.00 1.77; O 3.01 3.00 2.95; N 12.01 0.00 1.77; O 12.01 0.00 2.95; N 9.01 3.00 1.77; O 9.01 3.00 2.95; N 9.01 6.00 1.61; O 9.01 6.00 2.78"}}, {"copies": 14, "per_nm²": 13.0, "mean_of_all_copies_eV": {"rev-vdW-DF2": -2.41, "r²SCAN+rVV10": -2.45, "optB88-vdW": -2.42, "RPBE": -1.68}, "in_rev-vdW-DF2": {"copies_by_their_bonds": {"N to 1 Mo": 11, "N to 4 Mo; O to 2 Mo": 2, "N to 3 Mo": 1}, "bonds_to_the_slab_Å": {"N–Mo": "1.79 to 2.64", "O–Mo": "2.06 to 2.14"}, "to_the_nearest_other_copy_Å": "2.43 to 2.79", "mean_bader_charge_e": -0.55, "work_function_eV": 6.33, "largest_move_of_a_slab_atom_Å": 0.82, "the_last_copy_is_bonded": "N to 3 Mo", "the_last_copy's_wavenumbers_cm-1": "193 208 314 419 505 1618", "structure_Å": "N -0.32 6.44 2.04; O -0.30 6.51 3.22; N 9.04 6.11 1.68; O 8.99 5.98 2.84; N 3.11 0.16 1.60; O 3.16 0.22 2.77; N 5.87 8.71 1.62; O 5.85 8.63 2.78; N 2.94 2.98 1.97; O 2.81 3.03 3.14; N 9.28 2.41 2.16; O 9.32 2.36 3.33; N 6.00 5.96 1.92; O 6.06 5.83 3.10; N 7.50 4.77 -0.20; O 7.70 3.79 0.80; N 5.47 2.66 1.64; O 5.49 2.60 2.82; N 1.90 4.41 -0.18; O 0.86 4.52 0.78; N 3.00 8.96 1.78; O 3.02 8.92 2.96; N 3.18 6.16 1.69; O 3.16 6.14 2.86; N 9.07 8.91 1.84; O 9.13 8.85 3.02; N -0.39 2.32 1.50; O -0.17 2.40 2.66"}}, {"copies": 15, "per_nm²": 13.9, "mean_of_all_copies_eV": {"rev-vdW-DF2": -2.37, "r²SCAN+rVV10": -2.42, "optB88-vdW": -2.38, "RPBE": -1.6}, "in_rev-vdW-DF2": {"copies_by_their_bonds": {"N to 1 Mo": 12, "N to 4 Mo; O to 2 Mo": 3}, "bonds_to_the_slab_Å": {"N–Mo": "1.79 to 2.34", "O–Mo": "2.02 to 2.03"}, "to_the_nearest_other_copy_Å": "2.52 to 2.71", "mean_bader_charge_e": -0.62, "work_function_eV": 6.42, "largest_move_of_a_slab_atom_Å": 0.83, "the_last_copy_is_bonded": "N to 1 Mo", "the_last_copy's_wavenumbers_cm-1": "87 108 463 484 524 1692", "structure_Å": "N 7.59 4.85 -0.22; O 7.86 3.83 0.75; N 4.59 1.85 -0.22; O 4.86 0.83 0.75; N -1.41 7.85 -0.22; O -1.14 6.83 0.75; N 0.47 5.45 2.12; O 0.51 5.41 3.30; N 9.47 2.46 2.12; O 9.52 2.42 3.30; N 3.47 8.46 2.12; O 3.51 8.42 3.30; N 5.83 6.13 1.90; O 5.78 6.10 3.07; N 2.84 3.12 1.89; O 2.79 3.10 3.07; N 11.84 0.12 1.89; O 11.79 0.09 3.07; N 3.02 5.89 1.59; O 3.11 5.80 2.74; N 0.02 2.89 1.59; O 0.11 2.79 2.74; N 6.02 8.90 1.58; O 6.11 8.81 2.74; N -0.27 9.05 2.05; O -0.34 8.94 3.23; N 8.73 6.05 2.05; O 8.66 5.95 3.23; N 5.73 3.05 2.05; O 5.66 2.95 3.23"}}, {"copies": 16, "per_nm²": 14.8, "mean_of_all_copies_eV": {"rev-vdW-DF2": -2.2, "r²SCAN+rVV10": -2.23, "optB88-vdW": -2.21, "RPBE": -1.42}, "in_rev-vdW-DF2": {"copies_by_their_bonds": {"N to 1 Mo": 10, "N to 4 Mo; O to 2 Mo": 2, "N to 2 Mo": 2, "N to 4 Mo; O to 3 Mo": 1, "no bond to the slab": 1}, "bonds_to_the_slab_Å": {"N–Mo": "1.79 to 2.61", "O–Mo": "2.06 to 2.51"}, "to_the_nearest_other_copy_Å": "2.34 to 2.77", "mean_bader_charge_e": -0.6, "work_function_eV": 6.21, "largest_move_of_a_slab_atom_Å": 1.39, "the_last_copy_is_bonded": "N to 1 Mo", "the_last_copy's_wavenumbers_cm-1": "114 157 413 429 480 1693", "structure_Å": "N 3.09 2.94 1.83; O 3.08 2.98 3.02; N 0.01 6.15 2.05; O -0.02 6.26 3.23; N 0.46 3.58 1.56; O 0.65 3.62 2.72; N 4.44 7.18 -0.19; O 4.29 8.12 0.84; N 5.80 5.80 1.96; O 5.62 5.72 3.13; N 5.63 0.22 2.34; O 5.52 0.20 3.51; N 5.78 2.86 1.81; O 5.79 2.91 2.98; N 3.41 0.29 1.63; O 3.09 0.33 2.77; N -1.28 7.26 -0.20; O -1.71 8.22 0.80; N -0.27 0.86 1.97; O -0.09 0.99 3.13; N 10.00 3.09 2.55; O 10.15 3.06 3.71; N 7.12 7.98 2.18; O 6.95 8.10 3.30; N 7.81 4.68 -0.17; O 8.01 3.57 0.68; N 8.97 6.07 1.92; O 9.01 5.87 3.08; N 8.77 1.04 1.81; O 8.30 1.00 2.91; N 2.72 5.73 1.65; O 2.70 5.76 2.82"}}, {"copies": 18, "per_nm²": 16.7, "mean_of_all_copies_eV": {"rev-vdW-DF2": -1.96, "r²SCAN+rVV10": -2.0, "optB88-vdW": -1.97, "RPBE": -1.14}, "in_rev-vdW-DF2": {"copies_by_their_bonds": {"N to 1 Mo": 11, "N to 2 Mo": 4, "N to 4 Mo; O to 2 Mo": 1, "N to 5 Mo; O to 2 Mo": 1, "N to 3 Mo; O to 3 Mo": 1}, "bonds_to_the_slab_Å": {"N–Mo": "1.77 to 2.63", "O–Mo": "2.03 to 2.20"}, "to_the_nearest_other_copy_Å": "2.19 to 2.79", "mean_bader_charge_e": -0.59, "work_function_eV": 6.13, "largest_move_of_a_slab_atom_Å": 1.56, "the_last_copy_is_bonded": "N to 3 Mo; O to 3 Mo", "the_last_copy's_wavenumbers_cm-1": "367 428 512 580 662 960", "structure_Å": "N 7.32 4.82 -0.06; O 7.71 3.68 0.73; N -0.42 5.21 2.42; O -0.47 5.00 3.58; N 11.73 0.35 1.79; O 11.57 0.40 2.95; N 3.13 3.11 1.93; O 3.21 3.28 3.10; N 5.64 5.08 2.44; O 5.62 4.87 3.60; N 4.37 7.76 -0.07; O 5.27 7.64 1.06; N 8.77 5.31 2.47; O 8.67 5.16 3.62; N 0.56 2.72 2.19; O 0.63 2.64 3.36; N 5.99 0.00 1.96; O 6.13 -0.06 3.13; N 9.00 1.04 1.42; O 8.96 0.81 2.59; N 10.22 3.00 1.70; O 10.05 2.95 2.89; N 7.38 6.98 2.27; O 7.09 7.22 3.37; N 3.13 6.06 1.74; O 3.15 6.01 2.92; N -1.81 7.25 1.97; O -1.86 7.57 3.13; N 5.51 2.46 1.52; O 5.58 2.41 2.70; N 3.01 0.42 1.63; O 2.95 0.60 2.80; N 0.75 7.06 2.45; O 0.95 7.29 3.58; N 1.40 3.83 -0.25; O 1.22 5.21 -0.11"}}], "denser_layers": "The search stopped once further copies bound over 3.5 eV more weakly than a lone one on PET-MAD. The last rows may lie past any real saturation.", "unevenness": "In rev-vdW-DF2 these counts lie above patches of a thinner and a denser layer: 14 (0.29 eV a cell). Either the copies gather into islands, or the denser layer rebuilds the face, or the cell or the search missed a lower arrangement.", "whether_the_methods_agree_on_further_copies": {"margin_eV": 0.05, "on_each_member's_sign": {"agree": 6, "disagree": 0}, "on_each_pair's_order": {"agree": 12, "disagree": 2, "too_close_to_tell": 1}}, "doubts": ["Some of these results are doubtful; see the notes after them."], "notes_on_the_results": {"doubts": ["With 14, 15, 16, 18 in the cell, atoms of the slab move by up to 1.6 Å, which the listed structures don't show. So those energies include a lifting of atoms or a rebuilding of the face, which wasn't searched for itself. They can lie several eV a cell above the lowest, so no further copy's energy is listed between such a row and the next."]}, "run_times": ["a search for a fragment's layers with the learned potential PET-MAD (144 atoms): 9,550 s on 16 vCPUs (AMD EPYC).", "anneals by molecular dynamics, and relaxations with a learned potential, and not DFT, 10 runs (110 to 144 atoms): 87 to 173 s each on one shared H100.", "relaxations with a learned potential, and not DFT, 10 runs (110 to 144 atoms): 1 to 4 s each on one shared H100.", "rev-vdW-DF2 relaxation of a slab in our DFT code, 36 runs (108 to 144 atoms): 56 to 1,056 s each on 16 vCPUs (AMD EPYC, Intel Xeon).", "rev-vdW-DF2 single point on a slab in our DFT code, with a search for lower electronic states, 12 runs (108 to 144 atoms): 31 to 1,645 s each on 16 vCPUs (AMD EPYC, Intel Xeon).", "r²SCAN+rVV10 single point on a slab in our DFT code, with a search for lower electronic states, 11 runs (108 to 144 atoms): 227 to 929 s each on 16 vCPUs (AMD EPYC, Intel Xeon).", "optB88-vdW single point on a slab in our DFT code, with a search for lower electronic states, 11 runs (108 to 144 atoms): 70 to 416 s each on 16 vCPUs (AMD EPYC, Intel Xeon).", "RPBE single point on a slab in our DFT code, with a search for lower electronic states, 11 runs (108 to 144 atoms): 65 to 337 s each on 16 vCPUs (AMD EPYC, Intel Xeon).", "rev-vdW-DF2 force constants of an adsorbate by finite differences in our DFT code, 10 runs (110 to 144 atoms): 255 to 519 s each on 16 vCPUs (AMD EPYC, Intel Xeon)."]}